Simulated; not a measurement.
{"film": "amorphous In–Ga–Zn oxide (In:Ga:Zn = 2:1:2)", "defect": "one H in an oxygen vacancy", "method": "Plane-wave PAW DFT in VASP 6.6.1, with the potentials In_d, Ga_d_GW, Zn, O and H, at 450 eV, in a periodic amorphous cell of about 72 metal atoms, made self-consistent at the one k-point (¼, ¼, ¼). Each run begins with a rough one in PBEsol, which in a charged cell gives a BRMIX warning, as it starts from neutral atoms. Every run is a single point at a structure that r²SCAN relaxed in our DFT code, in a cell that a learned potential had quenched. A defect's structure is a minimum from a search about one site. It needn't be the lowest there, nor its charge the stable one. The cell has one defect for about 100 O, and a uniform background cancels any charge. Its O are matched to the perfect film's by the least movement, which also names any vacant site, and a distance from the defect is from the nearest of that site and its H. r²SCAN and LAK are meta-GGAs, and HSE06 is a screened hybrid. A quadrupole coupling, as NMR sees it, is C_Q = eQV_zz/h, where V_zz is the largest principal value in size of the electric field gradient at the nucleus, with the atoms at rest and no spin. η is that tensor's asymmetry, from 0 to 1, and near 1 the sign of C_Q means little. Q is 2.85783 for ²H, −25.58 for ¹⁷O, 772 for ¹¹⁵In, 107 for ⁷¹Ga and 122 for ⁶⁷Zn, in mb (Pyykkö, Mol. Phys. 116, 1328, 2018), the last good to 8%. The cores are frozen, so their polarisation is left out. The atoms described are any H, any hydroxyl's O, the nearest metal to any H on metal and, where electrons are trapped, the nearby metal or pair of metals whose spheres gain most s electrons in r²SCAN. Beside an H, those must also match the metals that hold the electrons in our DFT code. If that leaves no O or no metal, the most changed one is added, which is that within 4 Å whose 1s level the defect moves most, up or down. In, Ga and Zn count as bonded to O within 2.65, 2.35 and 2.5 Å, and to H within 2.45, 2.2 and 2.25, and H to O within 1.3.", "film's_making": "The film is modelled by 7 cubic, periodic and stoichiometric cells of 161 atoms, with no surface and no hydrogen of their own. A learned potential cooled each from a melt, at 10 K/ps from 1,900 to 700 K, at no pressure. 1 more of this film's cells was dropped for beginning to crystallise. r²SCAN relaxed the cells to zero pressure, though a cube keeps a shear stress of about 1 GPa, and aged them: it put a vacancy (neutral, and +2) or a proton at each O, or a hydride beside each metal atom, relaxed, undid that and relaxed again, and kept any form that was over 0.04 eV lower with no O–O or metal–metal bond. A wider search can still find lower ones. A sputtered or ALD film isn't made so, and its structure may differ.", "known_errors": "Against PySCF's r²SCAN with all electrons in 11 small molecules, the gradients at In, Ga and Zn were on average 10 to 12% too small with the usual potentials, and 2 to 4% with semicore ones, which free the next s and p shells. With either they were about 4% too small at O, and 3% too large at H. In four cells of amorphous InGaZnO₄, semicore potentials raised In's by 10%, Ga's by 9% and Zn's by 4%. No value here is corrected for that. In five defects' cells with the usual potentials, a cutoff of 600 eV or four k-points moved an element's in r²SCAN by under 1% on average. No larger cell was tried, and no second code has repeated a film.", "lab_check": "Against seven measured couplings of Zn, Ga and O in crystalline oxides and hydroxides, r²SCAN's median miss was 20%, which misses our bar of 15%, LAK's 20% and HSE06's 18%. r²SCAN's were 20 to 26% too small at three Ga, 43% at the one Zn, and up to 17% too large at three O. With semicore potentials, which we tried afterwards, its median miss was 18%. We found none at In or H, or in a film.", "series": "Quadrupole couplings: single H atoms in oxygen vacancies in amorphous In–Ga–Zn oxide (In:Ga:Zn = 2:1:2)", "cell": {"name": "cell 2, site 93", "atoms_with_no_defect": "In28 Ga14 Zn28 O91", "side_Å": 12.71, "film's_density_g/cm³": 6.03}, "charge": "+1", "hydrogen_is": "H on metal", "metals_about_the_vacant_site_in_the_perfect_film": "In2GaZn", "atoms_within_4_Å_of_the_defect_or_described_below,_by_their_numbers_in_this_cell,_xyz_in_Å": "the vacant site: -0.25 -0.10 -0.22; H 160: 0.00 0.00 0.00; Zn 44: 1.59 0.15 -0.17; In 24: -1.47 -0.69 1.45; O 128: -2.10 -1.47 -0.43; Ga 28: -0.78 -2.14 -1.44; In 6: -1.39 2.19 -0.61; O 113: 0.45 -1.42 -2.56; O 149: -0.51 0.73 2.71; O 109: -2.74 0.94 0.76; O 118: 2.40 -0.22 1.62; O 93: 0.29 2.12 -2.11; O 83: 0.16 2.97 0.65; Zn 59: 0.65 0.39 -3.19; O 132: -2.57 1.17 -2.07; O 122: -0.02 -3.34 -0.26; O 102: 2.75 -0.16 -1.75; O 139: 2.83 1.86 -0.24; O 98: -0.23 -2.07 2.71; In 13: -3.67 -0.18 -0.93; Ga 36: 1.86 2.85 -1.48; Zn 61: 0.24 2.63 2.63; In 3: 0.95 -0.55 3.61", "nuclei": [{"nucleus": "²H of atom 160", "is": "an H on metal", "neighbours_(and_how_many_O_each_metal_has)": "Zn at 1.60 Å (3 O), In at 2.18 Å (5 O); nearest O at 2.60 and 2.85 Å", "C_Q_MHz": {"r²SCAN": 0.065, "LAK": 0.067, "HSE06": 0.066}, "η": {"r²SCAN": 0.12, "LAK": 0.12, "HSE06": 0.12}}, {"nucleus": "¹⁷O of atom 128", "is": "the most changed O within 4 Å", "neighbours_(and_how_many_O_each_metal_has)": "Ga at 1.79 Å (4 O), In at 2.09 Å (5 O), In at 2.13 Å (5 O)", "from_the_defect_Å": 2.31, "in_the_perfect_film": "Ga at 1.85 Å (5 O), In at 2.08 Å (5 O), In at 2.24 Å (6 O), Zn at 2.31 Å (5 O)", "moved_from_there_Å": 0.34, "in_the_perfect_film_in_r²SCAN": {"C_Q_MHz": 2.77, "η": 0.76}, "C_Q_MHz": {"r²SCAN": 4.78, "LAK": 4.52, "HSE06": 4.97}, "η": {"r²SCAN": 0.49, "LAK": 0.5, "HSE06": 0.47}}, {"nucleus": "⁶⁷Zn of atom 44", "is": "the nearest metal to an H on metal", "neighbours": "O at 1.98, 2.00 and 2.12 Å; H at 1.60 Å; nearest metal Ga at 2.85 Å", "from_the_defect_Å": 1.6, "in_the_perfect_film": "O at 1.88, 1.99, 2.00 and 2.12 Å; nearest metal Ga at 2.82 Å", "moved_from_there_Å": 0.04, "in_the_perfect_film_in_r²SCAN": {"C_Q_MHz": 30.8, "η": 0.57}, "C_Q_MHz": {"r²SCAN": 27.7, "LAK": 28.4, "HSE06": 28.3}, "η": {"r²SCAN": 0.62, "LAK": 0.61, "HSE06": 0.64}}], "other_atoms_within_4_Å": {"columns": "the atom (and its neighbours), its distance from the defect in Å, C_Q in MHz in the perfect film in r²SCAN, the same here in r²SCAN, LAK and HSE06, and η here in r²SCAN", "rows": ["In 24 (5 O and 1 H, was 6 O) 2.16 129 217 216 228 0.73", "Ga 28 (4 O, was 5 O) 2.43 -31.1 -25.0 -25.1 -26.1 0.81", "In 6 (5 O, was 6 O) 2.59 202 196 192 207 0.68", "O 113 (InGaZn) 2.77 5.01 5.06 4.73 5.27 0.22", "O 149 (In3Zn) 2.85 2.90 3.04 2.91 3.13 0.39", "O 109 (In3Ga) 2.88 -1.17 -1.11 -1.06 -1.15 0.32", "O 118 (In2GaZn) 2.90 -1.97 -1.96 -1.95 -1.98 0.39", "O 93 (InGaZn2) 2.96 -1.37 -1.35 -1.27 -1.45 0.66", "O 83 (InGaZn) 3.04 4.06 4.16 3.92 4.35 0.91", "Zn 59 (4 O) 3.14 18.3 18.5 19.0 19.0 0.88", "O 132 (In3) 3.23 4.92 5.12 4.57 5.49 0.21", "O 122 (In2Ga) 3.25 5.21 5.26 4.90 5.51 0.59", "O 102 (InGaZn) 3.26 2.93 3.33 3.09 3.51 0.79", "O 139 (InGa2Zn) 3.40 -3.36 -3.36 -3.20 -3.54 0.43", "O 98 (In4) 3.42 -0.91 -0.54 -0.47 -0.62 0.13", "In 13 (5 O) 3.50 264 293 288 312 0.45", "Ga 36 (4 O) 3.71 10.0 10.0 10.2 10.3 0.78", "Zn 61 (5 O) 3.73 14.5 13.3 13.7 13.5 0.53", "In 3 (6 O) 3.77 -301 -295 -292 -311 0.92"]}, "run_times": ["r²SCAN ground state, with core levels and field gradients, in VASP, 2 runs (161 atoms): 639 to 938 s each on 16 vCPUs (AMD EPYC).", "LAK ground state, with core levels and field gradients, in VASP (161 atoms): 765 s on 16 vCPUs (AMD EPYC).", "HSE06 ground state, with core levels and field gradients, in VASP (161 atoms): 3,769 s on 16 vCPUs (AMD EPYC)."]}